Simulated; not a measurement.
{"formula": "Zr3AlC2", "space_group": "P6_3/mmc", "property": "vacancy", "of": {"defect": "Al vacancy", "charge": 0}, "method": {"name": "r²SCAN supercell, relaxed in a fixed cell", "program": "dft", "known_error": "In 25 pure metals the vacancy's energy was 0.3 eV from the measured one on average and up to 1.1 eV off; no alloy or metallic compound was checked, and of magnetic compounds only two oxides, whose O vacancies were 0.3 and 0.9 eV too high."}, "notes": ["It is in a supercell of 108 atoms that repeats every 10.0 Å.", "In the compound the chemical potential of Al is at most its element's, and wherever it is lower, the vacancy costs less by as much."], "structure": {"cell": {"a": 3.335, "c": 19.938}, "sites": [["Zr", "2a", 0, 0, 0], ["Zr", "4f", "1/3", "2/3", 0.1304], ["Al", "2b", 0, 0, 0.25], ["C", "4f", "1/3", "2/3", 0.5709]], "relaxed_in": "r²SCAN", "starting_structure": "a calculated one from the Open Quantum Materials Database"}, "values": {"formation_energy_with_its_atom_put_in_its_element_eV": 2.33, "the_same_with_no_atom_moved_eV": 2.63, "element_as": "fcc Al (space group Fm-3m)", "change_of_net_moment_muB": 0.0}, "ground_state": {"method": "r²SCAN", "program": "dft", "energy_above_hull_meV_per_atom": 18, "magnetic_order": "none"}, "notes_on_the_results": {"notes": ["Relaxing moves the nearest atoms: 6 Zr by under 0.01 Å on average; 6 Al by 0.20 Å outwards on average. The distances that shorten by 0.4 Å or more, to under 3.6 Å, are 3 Al–Al from 3.34 to 2.93 Å.", "A learned potential (PET-OMat) gave DFT its first guess, and found no other low minimum by pushing the atoms around this vacancy."]}, "run_times": {"this_property": ["The learned potential PET-OMat, relaxations of a supercell with a vacancy (107 atoms, 1 defect position): 44 s on 16 vCPUs (Intel Xeon).", "r²SCAN relaxation in a fixed cell, 2 runs (18 k-points): 64 s (108 atoms, 4 steps) and 1.8 min (107 atoms, 5 steps) on 16 vCPUs (AMD EPYC).", "r²SCAN single point, 4 runs (107 atoms): from 62 s (18 k-points) to 3.1 min (18 k-points, spin-polarised) on 16 vCPUs (AMD EPYC), summing to 8.9 min.", "r²SCAN single point, 2 runs (12 atoms): 8 s (162 k-points) and 17 s (972 k-points) on 4 vCPUs (AMD EPYC).", "Together these used 3.4 vCPU-hours.", "Its runs, timed or not, include those on the perfect crystal, but not any shared ones behind its element's energy."]}}